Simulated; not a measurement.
{"formula": "BaSrMgTaO6", "space_group": "F-43m", "property": "band gap", "method": {"name": "HSE06, without phonons or spin–orbit coupling", "program": "dft", "known_error": "In our tests HSE06 and r²SCAN disagreed on which magnets are half-metals, as on Co₂MnSi and Co₂FeSi, and we have no test of one spin's gap against measurement."}, "notes": ["HSE06 exaggerates a metal's splitting of the spins, and can make a half-metal of one that really has no such gap, or no moments.", "The calculation keeps the crystal's symmetry, so it could miss a gap that needs orbitals or charges to order, or atoms to pair.", "The remaining notes are on the crystal's structure and ground state.", "r²SCAN can give a metal moments that are too large, or that the real one lacks, and can choose the wrong order."], "caution": "The crystal's structure or ground state is in some doubt; see the notes after the results.", "structure": {"cell": {"a": 8.107}, "sites": [["Ba", "4a", 0, 0, 0], ["Sr", "4b", 0.5, 0.5, 0.5], ["Mg", "4c", 0.25, 0.25, 0.25], ["Ta", "4d", 0.75, 0.75, 0.75], ["O", "24g", 0.5056, 0.25, 0.25]], "relaxed_in": "r²SCAN", "starting_structure": "a calculated one from the Alexandria database"}, "values": {"band_gap_eV": 0.0, "gap_of_one_spin_eV": 6.17, "sizes_of_the_largest_moments_within_atomic_spheres_μB": {"O": 0.18}}, "ground_state": {"method": "r²SCAN", "program": "dft", "energy_above_hull_meV_per_atom": 89, "band_gap_eV": 0.0, "band_gap_with_spin_orbit_eV": 0.0, "magnetic_order": "ferromagnetic"}, "notes_on_the_results": {"notes": ["It is a half-metal in HSE06: the majority spin has a gap of 6.17 eV, with the Fermi level about 0.6 eV above the gap's lower edge.", "In r²SCAN it is a half-metal too.", "The remaining notes are on the crystal's structure and ground state.", "The crystal's carriers and moments are those of holes in its anions' p bands. A functional without exact exchange spreads such holes too far, and so can a hybrid on the same symmetric structure. A real crystal would probably trap them, on single anions or in bonds between two, and not be a magnetic metal."]}, "run_times": {"this_property": ["HSE06 single point with band energies (10 atoms, 5×5×5 k-mesh, bands at 7 k-points, spin-polarised): 32 s on 16 vCPUs (AMD EPYC).", "PBEsol+U single point (10 atoms, 16 k-points, spin-polarised): 7 s on 4 vCPUs (AMD EPYC).", "HSE06 single point (10 atoms, 5×5×5 k-mesh, spin-polarised): 28 s on 16 vCPUs (AMD EPYC).", "Together these used 16 vCPU-minutes."]}}